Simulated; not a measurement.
{"material": "amorphous Al₅₀Si₅₀ oxynitride with 12% N", "family": "silicate, aluminate and oxynitride glasses", "design": {"Al": 50, "Mg": 0, "Sr": 0, "La": 0, "Y": 0, "Sc": 0, "Ta": 0, "Ti": 0, "nitrogen": 12}, "nominal_atomic_percent": {"Al": 18.86, "Si": 18.86, "O": 54.8, "N": 7.47}, "method": "A learned potential (a NEP fitted to r²SCAN) cooled 16 melts of about 402 atoms from 3736 K at 7 K/ps in LAMMPS. Anions were kept from pairing in the melts, and any percentage of N in the name is of the anions. The densities and neighbours are the potential's, at 300 K, over the 16 that stayed amorphous. The mean coordination counts the anions around a cation, which lie within 2.4 Å of Al and 2.1 Å of Si, or 0.1 Å more for nitrogen. The neighbours are counted in the same way. The rest are means over small cells, which the potential quenched faster. r²SCAN in the DFT code relaxed the atoms without spin, in a cell whose volume the potential had set, and HSE06 was run on the result. A gap lies between a cell's highest filled and lowest empty levels at Γ, so tail and defect states count. The formation energy is from the elements' crystals and O₂ and N₂ molecules, with no correction. The quench is many orders of magnitude faster than any real melt's, and the glass has no hydrogen or pores, so a deposited film may be denser or lighter. This composition may crystallise, unmix or lose nitrogen when it is really melted.", "check_against_measurements": {"summary": "This method's density was compared with 56 measurements on bulk silicate, aluminate and oxynitride glasses, of which 23 were new after the potential's last refit. It was 4% low on average and 11% low at worst, in the only glass with Ta, and a change between two glasses was off by 3.7% (root mean square). Only one glass had Ti, and every one with nitrogen also had Mg, Sr, Sc, Y or La. The number density is the same quantity over the known mean mass, so it has the same errors. No deposited film was compared, and nor was any gap, formation energy or coordination number.", "properties": {"density": {"bar": "met", "least_change_taken_as_resolved": "8%"}, "number density": {"bar": "met", "least_change_taken_as_resolved": "8%"}}}, "density_g_per_cm3": {"mean": 2.631, "standard_error": 0.011}, "atoms_per_nm3": {"mean": 78.431, "standard_error": 0.315}, "mean_coordination": {"mean": 4.146, "standard_error": 0.008}, "formation_energy_ev_per_atom": {"mean": -2.736, "standard_error": 0.009}, "r2scan_gap_ev": {"mean": 3.931, "standard_error": 0.133}, "hse06_gap_ev": {"mean": 4.916, "standard_error": 0.139}, "each_glass_density_g_per_cm3": [2.596, 2.644, 2.574, 2.595, 2.613, 2.708, 2.653, 2.623, 2.727, 2.673, 2.588, 2.619, 2.613, 2.613, 2.613, 2.643], "neighbours": {"Al": {"O": {"number": 3.772, "distance_angstrom": 1.82}, "N": {"number": 0.519, "distance_angstrom": 1.892}}, "Si": {"O": {"number": 3.263, "distance_angstrom": 1.638}, "N": {"number": 0.738, "distance_angstrom": 1.72}}}, "small_cells": {"asked": 6, "relaxed": 6, "with_hse06": 6, "whose_relaxation_ended_early": 0, "with_crystalline_order": 0}, "run_times": ["a learned potential's quench at 7 K/ps in LAMMPS, 4 melts to a run, 4 runs (400 to 403 atoms): 3,384 to 3,427 s each on 4 vCPUs (Intel Xeon).", "a learned potential's quench of 6 small cells in LAMMPS (82 atoms): 209 s on 4 vCPUs (AMD EPYC).", "r²SCAN relaxation, 6 runs (77 to 82 atoms): 14 to 99 s each on 16 vCPUs (AMD EPYC, Intel Xeon).", "r²SCAN single point, 6 runs (77 to 82 atoms): 5 to 19 s each on 16 vCPUs (AMD EPYC, Intel Xeon).", "HSE06 single point, 6 runs (77 to 82 atoms): 11 to 22 s each on 16 vCPUs (AMD EPYC, Intel Xeon)."]}